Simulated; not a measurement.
{"material": "Mg₂Au on Ge(001)", "family": "metallic compounds on silicon and germanium", "design": {"semiconductor": "Ge", "face": "(001)", "contact": "Mg2Au"}, "name": "Mg₂Au on Ge(001)", "semiconductor": "Ge", "semiconductor_face": "(001)", "contact": "Mg2Au", "contact_structure": "relaxed from COD 1510233", "contact_space_group": "Pnma", "spin": "none, so any magnetic order is left out", "terminating_element": null, "segregated_element": null, "method": "Periodic cells of alternating semiconductor and contact, each with two interfaces and its own orientation of the contact, which takes the strain. The learned potential PET-MAD chose each cell's endings and arrangement. Our DFT code then relaxed all but the semiconductor's middle in r²SCAN (PAW, 480 eV). A barrier joins r²SCAN's Fermi level to the bulk's HSE06 band edges through the electrostatic potential in that middle, with spin–orbit coupling in the valence edge. It and the interface energy are means of the cell's two interfaces. The interface energy is against the bulk semiconductor and the strained contact, whose strain energy is the learned potential's, at the chemical potentials given, which are in the middle of any range that is left free, and against the pure element for any added atoms. That with no reservoir has each cell at the potentials that favour it least, of those that the two crystals allow. A relaxation has settled once its forces are under 0.12 eV/Å and the next step promises under 0.03 eV, or once they are under 0.35 eV/Å and two steps have gained under 0.03 eV.", "check_against_measurements": {"summary": "This method failed its comparison with measurements on such contacts. Against published barriers of 12 compound contacts on Si and Ge, half of them sputtered nitrides and most with one reading, it was 0.30 eV off (root mean square). The difference between two contacts was 0.36 eV off, which is worse than the 0.26 eV of predicting none, and had the right sign in only 7 of 18 pairs that differ by 0.2 eV or more. Three of the nitrides, including the worst miss, had an amorphous layer at the interface, which the calculation lacks, but it fails without them too. SiGe and interface energies are unchecked. So these values are this method's, and aren't known to be a real contact's.", "properties": {}}, "known_limit": "In the comparison with measurements, six of the seven contacts on Ge whose electron barriers were calculated under 0.35 eV measure 0.49 to 0.60 eV. So a low calculated electron barrier on Ge, or a high one for holes, is probably not a real contact's.", "notes": ["every interface is clean and at 0 K; the search lets the outer 3 to 4 Å of each crystal mix, which for a reactive metal can take up most or all of the contact, as that may be only 11 Å thick", "the search is short and can miss the lowest arrangement, and the barriers have no image lowering or band bending", "the k-mesh is shifted to leave out the zone's centre, so states at a band's very edge aren't sampled; a negative barrier means that the Fermi level lies in the band, and its size is rough", "VASP supplied the band edges' small steps from the k-mesh to the true extrema, and the spin–orbit shift"], "caution": "Some of these results are doubtful; see the notes after them.", "electron_barrier_eV": 0.53, "hole_barrier_eV": 0.12, "hse06_band_gap_eV": 0.65, "interface_energy_J_per_m2": 0.66, "interface_energy_with_no_reservoir_J_per_m2": 0.73, "values_are": "means over the cells", "cells_without_a_result": 0, "barrier_standard_error_eV": 0.07, "barrier_standard_error_is": "from the 0.14 eV by which such a contact's cells usually scatter", "chemical_potentials_against_the_elements_eV": {"Ge": 0.0, "Mg": -0.39, "Au": -0.78}, "cells": [{"contact_face": "(010)", "contact_strains_percent": [-0.9, -4.4], "area_angstrom2": 96.6, "formula": "Au24Ge96Mg48", "electron_barrier_eV": 0.53, "hole_barrier_eV": 0.12, "interface_energy_J_per_m2": 0.53, "k_mesh": [4, 2, 1], "largest_force_eV_per_angstrom": 0.031, "relaxation_settled": true, "thickest_mixed_layer_angstrom": 0.0, "contact_atoms": 72, "contact_atoms_over_3.6_angstrom_from_the_semiconductors": 48, "structure_from_the_learned_potential": {"lattice_angstrom": [[8.027, 0.0, 0.0], [0.0, 12.04, 0.0], [-2.002, -4.92, 37.399]], "species": ["Mg", "Mg", "Mg", "Mg", "Mg", "Mg", "Mg", "Au", "Au", "Au", "Au", "Mg", "Mg", "Mg", "Mg", "Au", "Au", "Au", "Au", "Mg", "Mg", "Mg", "Mg", "Mg", "Ge", "Ge", "Ge", "Ge", "Ge", "Ge", "Ge", "Ge", "Ge", "Ge", "Ge", "Ge", "Ge", "Ge", "Ge", "Ge", "Ge", "Ge", "Ge", "Ge", "Ge", "Ge", "Ge", "Ge", "Ge", "Ge", "Ge", "Ge", "Ge", "Ge", "Ge", "Ge", "Ge", "Ge", "Ge", "Ge", "Ge", "Ge", "Ge", "Ge", "Ge", "Ge", "Ge", "Ge", "Ge", "Ge", "Ge", "Ge", "Ge", "Ge", "Ge", "Ge", "Ge", "Ge", "Ge", "Ge", "Ge", "Ge", "Ge", "Ge", "Ge", "Ge", "Ge", "Ge", "Ge", "Ge", "Ge", "Ge", "Ge", "Ge", "Ge", "Ge", "Ge", "Ge", "Ge", "Ge", "Ge", "Ge", "Ge", "Ge", "Ge", "Ge", "Ge", "Ge", "Ge", "Ge", "Ge", "Ge", "Ge", "Ge", "Ge", "Ge", "Ge", "Ge", "Ge", "Ge", "Mg", "Mg", "Mg", "Mg", "Mg", "Au", "Au", "Au", "Au", "Mg", "Mg", "Mg", "Mg", "Au", "Au", "Au", "Au", "Mg", "Mg", "Mg", "Mg", "Mg", "Mg", "Mg", "Au", "Au", "Au", "Au", "Mg", "Mg", "Mg", "Mg", "Mg", "Mg", "Mg", "Mg", "Mg", "Mg", "Au", "Au", "Au", "Au", "Mg", "Mg", "Mg", "Mg", "Mg", "Mg"], "cartesian_positions_angstrom": [[5.36, 0.415, -14.701], [5.105, 6.818, -14.645], [2.803, 9.562, -14.613], [2.455, 4.114, -14.553], [7.549, 5.014, -14.686], [0.25, 1.984, -14.33], [-0.027, 8.013, -14.36], [2.454, 6.795, -14.195], [5.535, 9.545, -14.217], [5.162, 3.64, -14.431], [2.55, 0.276, -14.312], [7.922, 11.01, -14.022], [3.897, 2.026, -12.628], [4.267, 11.07, -12.281], [3.897, 5.064, -12.27], [6.376, 6.404, -12.317], [1.545, 9.672, -12.238], [6.535, 0.905, -12.339], [1.479, 3.272, -12.175], [3.898, 8.062, -12.105], [0.996, 6.112, -11.999], [6.952, 9.114, -11.78], [6.775, 3.622, -11.99], [1.2, 0.401, -11.734], [5.378, 1.924, -10.066], [2.656, 10.003, -9.936], [2.702, 2.102, -10.006], [5.38, 6.057, -9.947], [5.296, 10.019, -9.89], [2.708, 6.062, -9.905], [2.096, 0.041, -8.618], [5.946, 3.972, -8.638], [5.882, 12.034, -8.564], [2.132, 8.031, -8.506], [2.171, 4.052, -8.545], [5.872, 8.037, -8.501], [8.014, 12.046, -7.257], [0.02, 4.012, -7.266], [8.018, 8.028, -7.227], [3.983, 0.024, -7.023], [4.076, 3.998, -7.022], [4.003, 8.025, -6.942], [4.015, 2.01, -5.628], [4.019, 5.996, -5.62], [4.01, 10.058, -5.624], [0.001, 2.011, -5.76], [-0.001, 6.011, -5.755], [0.0, 10.042, -5.752], [6.02, 10.033, -4.257], [6.02, 2.007, -4.257], [6.02, 6.02, -4.257], [2.007, 10.033, -4.257], [2.007, 2.007, -4.257], [2.007, 6.02, -4.257], [6.02, 12.04, -2.838], [6.02, 4.013, -2.838], [6.02, 8.027, -2.838], [2.007, 12.04, -2.838], [2.007, 4.013, -2.838], [2.007, 8.027, -2.838], [0.0, 8.027, -1.419], [0.0, 0.0, -1.419], [0.0, 4.013, -1.419], [4.013, 8.027, -1.419], [4.013, 0.0, -1.419], [4.013, 4.013, -1.419], [0.0, 10.033, 0.0], [0.0, 2.007, 0.0], [0.0, 6.02, 0.0], [4.013, 10.033, 0.0], [4.013, 2.007, 0.0], [4.013, 6.02, 0.0], [2.007, 6.02, 1.419], [2.007, 10.033, 1.419], [2.007, 2.007, 1.419], [6.02, 6.02, 1.419], [6.02, 10.033, 1.419], [6.02, 2.007, 1.419], [2.007, 8.027, 2.838], [2.007, 12.04, 2.838], [2.007, 4.013, 2.838], [6.02, 8.027, 2.838], [6.02, 12.04, 2.838], [6.02, 4.013, 2.838], [4.013, 4.013, 4.257], [4.013, 8.027, 4.257], [4.013, 0.0, 4.257], [8.027, 4.013, 4.257], [8.027, 8.027, 4.257], [8.027, 0.0, 4.257], [3.975, 6.017, 5.688], [3.968, 10.029, 5.679], [3.978, 2.015, 5.685], [8.06, 6.023, 5.688], [8.05, 10.025, 5.684], [8.066, 2.01, 5.676], [6.003, 10.006, 7.014], [6.029, 2.032, 7.007], [6.017, 6.022, 7.024], [1.996, 10.02, 7.199], [2.002, 2.01, 7.205], [2.003, 6.019, 7.214], [5.999, 12.041, 8.334], [6.068, 4.03, 8.416], [5.98, 8.008, 8.428], [1.989, 12.031, 8.667], [2.011, 4.013, 8.704], [1.986, 8.021, 8.705], [7.856, 12.026, 9.914], [4.139, 12.028, 9.918], [4.171, 3.97, 9.954], [7.867, 8.035, 9.988], [7.925, 4.054, 10.052], [4.103, 7.983, 10.043], [4.695, 1.96, 11.314], [7.365, 1.965, 11.357], [7.29, 10.048, 11.316], [4.648, 10.062, 11.362], [4.689, 5.912, 11.423], [7.364, 6.098, 11.482], [0.738, 4.406, 13.407], [3.208, 7.636, 13.156], [0.906, 10.969, 13.212], [2.977, 1.897, 13.398], [5.89, 12.008, 13.524], [3.469, 4.754, 13.604], [3.528, 10.415, 13.656], [0.33, 1.633, 13.729], [0.516, 7.122, 13.741], [5.874, 2.967, 13.678], [6.278, 9.002, 13.714], [5.891, 6.002, 14.036], [1.876, 9.06, 15.43], [4.555, 7.758, 15.719], [7.161, 4.39, 15.843], [4.436, 1.234, 15.596], [7.518, 10.526, 15.668], [2.252, 6.049, 15.754], [1.956, 0.017, 15.792], [1.534, 3.018, 16.091], [7.092, 1.233, 16.058], [4.462, 3.912, 15.979], [4.785, 10.512, 16.031], [7.366, 7.575, 16.108], [3.108, 4.559, 18.199], [3.377, 10.81, 18.296], [0.472, 7.792, 18.532], [0.604, 1.345, 18.303], [3.091, 8.094, 18.081], [3.374, 1.666, 18.063], [0.423, 5.11, 18.105], [0.628, 10.576, 18.202], [5.454, 6.042, 17.888], [5.859, 12.038, 18.618], [5.998, 9.001, 18.424], [6.238, 3.039, 18.371], [7.101, 7.078, 20.72], [7.392, 1.442, 20.749], [4.478, 7.358, 20.266], [4.623, 1.771, 20.502], [7.39, 4.355, 20.531], [7.125, 10.589, 20.623], [4.636, 4.579, 20.633], [4.448, 10.032, 20.709], [1.976, 6.154, 20.37], [2.234, 0.076, 20.465], [1.836, 3.11, 20.193], [1.455, 9.108, 20.928]]}, "structure_relaxed_in_r2scan": {"lattice_angstrom": [[8.027, 0.0, 0.0], [0.0, 12.04, 0.0], [-2.005, -4.922, 37.422]], "species": ["Mg", "Mg", "Mg", "Mg", "Mg", "Mg", "Mg", "Au", "Au", "Au", "Au", "Mg", "Mg", "Mg", "Mg", "Au", "Au", "Au", "Au", "Mg", "Mg", "Mg", "Mg", "Mg", "Ge", "Ge", "Ge", "Ge", "Ge", "Ge", "Ge", "Ge", "Ge", "Ge", "Ge", "Ge", "Ge", "Ge", "Ge", "Ge", "Ge", "Ge", "Ge", "Ge", "Ge", "Ge", "Ge", "Ge", "Ge", "Ge", "Ge", "Ge", "Ge", "Ge", "Ge", "Ge", "Ge", "Ge", "Ge", "Ge", "Ge", "Ge", "Ge", "Ge", "Ge", "Ge", "Ge", "Ge", "Ge", "Ge", "Ge", "Ge", "Ge", "Ge", "Ge", "Ge", "Ge", "Ge", "Ge", "Ge", "Ge", "Ge", "Ge", "Ge", "Ge", "Ge", "Ge", "Ge", "Ge", "Ge", "Ge", "Ge", "Ge", "Ge", "Ge", "Ge", "Ge", "Ge", "Ge", "Ge", "Ge", "Ge", "Ge", "Ge", "Ge", "Ge", "Ge", "Ge", "Ge", "Ge", "Ge", "Ge", "Ge", "Ge", "Ge", "Ge", "Ge", "Ge", "Ge", "Ge", "Mg", "Mg", "Mg", "Mg", "Mg", "Au", "Au", "Au", "Au", "Mg", "Mg", "Mg", "Mg", "Au", "Au", "Au", "Au", "Mg", "Mg", "Mg", "Mg", "Mg", "Mg", "Mg", "Au", "Au", "Au", "Au", "Mg", "Mg", "Mg", "Mg", "Mg", "Mg", "Mg", "Mg", "Mg", "Mg", "Au", "Au", "Au", "Au", "Mg", "Mg", "Mg", "Mg", "Mg", "Mg"], "cartesian_positions_angstrom": [[5.382, 0.447, -14.702], [5.137, 6.811, -14.651], [2.775, 9.577, -14.616], [2.453, 4.101, -14.556], [7.553, 5.021, -14.666], [0.238, 1.989, -14.337], [-0.013, 8.019, -14.313], [2.483, 6.782, -14.216], [5.523, 9.559, -14.234], [5.166, 3.617, -14.457], [2.556, 0.306, -14.34], [7.916, 11.022, -14.005], [3.904, 2.028, -12.614], [4.271, 11.063, -12.285], [3.906, 5.084, -12.291], [6.392, 6.407, -12.314], [1.516, 9.669, -12.229], [6.551, 0.897, -12.314], [1.484, 3.281, -12.163], [3.897, 8.076, -12.136], [1.02, 6.133, -12.006], [6.922, 9.126, -11.766], [6.782, 3.626, -11.98], [1.202, 0.394, -11.72], [5.357, 1.933, -10.037], [2.647, 9.994, -9.916], [2.709, 2.085, -9.984], [5.372, 6.056, -9.928], [5.266, 10.03, -9.865], [2.725, 6.029, -9.886], [2.108, 0.031, -8.59], [5.925, 3.975, -8.612], [5.889, 12.042, -8.552], [2.129, 8.012, -8.508], [2.149, 4.026, -8.533], [5.871, 8.035, -8.498], [8.019, 12.045, -7.237], [0.006, 4.004, -7.244], [8.018, 8.022, -7.214], [3.997, 0.016, -7.015], [4.053, 3.998, -7.014], [3.997, 8.02, -6.947], [4.014, 2.007, -5.625], [4.02, 5.996, -5.62], [4.009, 10.052, -5.625], [-0.001, 2.007, -5.753], [-0.004, 6.009, -5.752], [0.001, 10.036, -5.752], [6.02, 10.033, -4.257], [6.02, 2.007, -4.257], [6.02, 6.02, -4.257], [2.007, 10.033, -4.257], [2.007, 2.007, -4.257], [2.007, 6.02, -4.257], [6.02, 12.04, -2.838], [6.02, 4.013, -2.838], [6.02, 8.027, -2.838], [2.007, 12.04, -2.838], [2.007, 4.013, -2.838], [2.007, 8.027, -2.838], [0.0, 8.027, -1.419], [0.0, 0.0, -1.419], [0.0, 4.013, -1.419], [4.013, 8.027, -1.419], [4.013, 0.0, -1.419], [4.013, 4.013, -1.419], [0.0, 10.033, 0.0], [0.0, 2.007, 0.0], [0.0, 6.02, 0.0], [4.013, 10.033, 0.0], [4.013, 2.007, 0.0], [4.013, 6.02, 0.0], [2.007, 6.02, 1.419], [2.007, 10.033, 1.419], [2.007, 2.007, 1.419], [6.02, 6.02, 1.419], [6.02, 10.033, 1.419], [6.02, 2.007, 1.419], [2.007, 8.027, 2.838], [2.007, 12.04, 2.838], [2.007, 4.013, 2.838], [6.02, 8.027, 2.838], [6.02, 12.04, 2.838], [6.02, 4.013, 2.838], [4.013, 4.013, 4.257], [4.013, 8.027, 4.257], [4.013, 0.0, 4.257], [8.027, 4.013, 4.257], [8.027, 8.027, 4.257], [8.027, 0.0, 4.257], [3.974, 6.017, 5.685], [3.969, 10.029, 5.68], [3.978, 2.015, 5.686], [8.06, 6.023, 5.684], [8.053, 10.026, 5.686], [8.066, 2.01, 5.676], [6.005, 10.014, 7.02], [6.029, 2.033, 7.011], [6.017, 6.022, 7.021], [2.0, 10.029, 7.2], [2.001, 2.02, 7.2], [2.002, 6.022, 7.204], [5.999, 12.048, 8.344], [6.057, 4.03, 8.413], [5.996, 8.012, 8.419], [1.991, 12.045, 8.654], [2.006, 4.024, 8.685], [1.993, 8.023, 8.683], [7.859, 12.032, 9.914], [4.141, 12.053, 9.922], [4.162, 4.002, 9.947], [7.877, 8.028, 9.973], [7.914, 4.054, 10.03], [4.119, 7.998, 10.013], [4.724, 1.998, 11.301], [7.367, 1.973, 11.344], [7.266, 10.04, 11.29], [4.649, 10.076, 11.341], [4.707, 5.941, 11.404], [7.354, 6.094, 11.456], [0.749, 4.407, 13.395], [3.205, 7.644, 13.137], [0.883, 10.954, 13.194], [3.01, 1.887, 13.41], [5.893, 11.996, 13.555], [3.475, 4.75, 13.586], [3.504, 10.413, 13.646], [0.356, 1.63, 13.729], [0.528, 7.136, 13.725], [5.894, 2.949, 13.7], [6.277, 9.011, 13.713], [5.9, 6.002, 14.025], [1.874, 9.051, 15.415], [4.561, 7.731, 15.748], [7.164, 4.412, 15.868], [4.471, 1.25, 15.621], [7.509, 10.516, 15.676], [2.245, 6.048, 15.758], [1.975, 0.017, 15.737], [1.535, 3.014, 16.071], [7.128, 1.239, 16.064], [4.457, 3.928, 15.974], [4.76, 10.5, 16.03], [7.384, 7.562, 16.112], [3.096, 4.551, 18.202], [3.364, 10.815, 18.311], [0.475, 7.777, 18.561], [0.624, 1.361, 18.325], [3.082, 8.088, 18.087], [3.372, 1.67, 18.074], [0.419, 5.094, 18.131], [0.625, 10.588, 18.197], [5.45, 6.052, 17.901], [5.871, 12.041, 18.577], [5.996, 9.004, 18.408], [6.23, 3.046, 18.358], [7.092, 7.086, 20.739], [7.387, 1.443, 20.759], [4.482, 7.375, 20.261], [4.641, 1.756, 20.504], [7.377, 4.351, 20.533], [7.113, 10.599, 20.635], [4.634, 4.569, 20.652], [4.441, 10.054, 20.7], [1.975, 6.153, 20.408], [2.224, 0.073, 20.49], [1.851, 3.112, 20.254], [1.45, 9.102, 20.933]]}}, {"contact_face": "(101)", "contact_strains_percent": [7.0, -2.3], "area_angstrom2": 96.6, "formula": "Au20Ge92Mg45", "electron_barrier_eV": 0.6, "hole_barrier_eV": 0.05, "interface_energy_J_per_m2": 0.65, "rough_electron_barriers_at_the_semiconductors_upper_and_lower_faces_from_the_field_in_its_middle_eV": [0.55, 0.66], "k_mesh": [4, 4, 1], "largest_force_eV_per_angstrom": 0.057, "relaxation_settled": true, "thickest_mixed_layer_angstrom": 0.0, "contact_atoms": 65, "contact_atoms_over_3.6_angstrom_from_the_semiconductors": 39, "structure_from_the_learned_potential": {"lattice_angstrom": [[4.013, 8.027, 0.0], [-8.027, 8.027, 0.0], [1.321, -5.088, 34.773]], "species": ["Mg", "Mg", "Au", "Au", "Mg", "Mg", "Mg", "Mg", "Mg", "Mg", "Au", "Au", "Au", "Au", "Mg", "Mg", "Mg", "Mg", "Mg", "Mg", "Ge", "Ge", "Ge", "Ge", "Ge", "Ge", "Ge", "Ge", "Ge", "Ge", "Ge", "Ge", "Ge", "Ge", "Ge", "Ge", "Ge", "Ge", "Ge", "Ge", "Ge", "Ge", "Ge", "Ge", "Ge", "Ge", "Ge", "Ge", "Ge", "Ge", "Ge", "Ge", "Ge", "Ge", "Ge", "Ge", "Ge", "Ge", "Ge", "Ge", "Ge", "Ge", "Ge", "Ge", "Ge", "Ge", "Ge", "Ge", "Ge", "Ge", "Ge", "Ge", "Ge", "Ge", "Ge", "Ge", "Ge", "Ge", "Ge", "Ge", "Ge", "Ge", "Ge", "Ge", "Ge", "Ge", "Ge", "Ge", "Ge", "Ge", "Ge", "Ge", "Ge", "Ge", "Ge", "Ge", "Ge", "Ge", "Ge", "Ge", "Ge", "Ge", "Ge", "Ge", "Ge", "Ge", "Ge", "Ge", "Ge", "Ge", "Ge", "Ge", "Mg", "Mg", "Mg", "Au", "Mg", "Mg", "Mg", "Mg", "Au", "Au", "Au", "Mg", "Mg", "Mg", "Mg", "Mg", "Mg", "Au", "Au", "Mg", "Mg", "Mg", "Mg", "Au", "Au", "Mg", "Mg", "Mg", "Mg", "Mg", "Mg", "Au", "Au", "Au", "Au", "Mg", "Mg", "Mg", "Mg", "Mg", "Mg", "Au", "Au", "Mg", "Mg"], "cartesian_positions_angstrom": [[-0.683, 3.392, -15.68], [1.258, 7.426, -15.019], [-3.554, 11.822, -14.751], [-5.56, 7.807, -14.766], [-4.942, 5.217, -14.468], [-3.155, 9.168, -13.978], [0.638, 10.376, -14.17], [-1.844, 5.917, -14.178], [-6.23, 10.419, -14.434], [-4.002, 14.417, -14.006], [-0.779, 1.158, -14.056], [0.818, 4.903, -13.863], [-0.562, 8.103, -12.968], [-3.502, 4.41, -12.342], [-2.287, 11.934, -12.134], [-6.836, 8.479, -12.206], [-3.99, 7.01, -11.881], [-0.61, 3.173, -12.159], [2.01, 8.075, -11.943], [-5.289, 12.057, -12.131], [-3.961, 9.753, -11.37], [0.098, 5.944, -11.506], [-0.064, 10.102, -11.333], [-3.939, 14.187, -11.268], [-2.054, 5.89, -10.224], [-6.163, 10.049, -10.106], [-5.815, 6.101, -10.026], [-1.918, 2.036, -10.016], [-2.032, 10.009, -9.848], [2.023, 6.051, -9.868], [-1.98, 7.889, -8.603], [-1.996, 12.104, -8.531], [-2.025, 4.026, -8.574], [-6.017, 8.084, -8.543], [-6.028, 11.992, -8.544], [2.016, 8.097, -8.484], [-3.985, 8.026, -7.143], [-0.017, 8.017, -7.105], [0.003, 12.05, -7.106], [-0.022, 4.015, -7.126], [-4.007, 12.049, -7.111], [-8.006, 8.036, -7.087], [-0.0, 2.018, -5.679], [0.004, 6.013, -5.681], [-0.006, 10.036, -5.685], [-4.014, 6.031, -5.687], [-4.001, 10.028, -5.695], [-4.017, 14.05, -5.675], [-6.02, 6.02, -4.257], [-6.02, 10.033, -4.257], [2.007, 6.02, -4.257], [-2.007, 2.007, -4.257], [-2.007, 6.02, -4.257], [-2.007, 10.033, -4.257], [-6.02, 8.027, -2.838], [-6.02, 12.04, -2.838], [2.007, 8.027, -2.838], [-2.007, 4.013, -2.838], [-2.007, 8.027, -2.838], [-2.007, 12.04, -2.838], [-4.013, 4.013, -1.419], [-4.013, 8.027, -1.419], [-4.013, 12.04, -1.419], [-8.027, 8.027, -1.419], [0.0, 4.013, -1.419], [0.0, 8.027, -1.419], [-4.013, 6.02, 0.0], [-4.013, 10.033, 0.0], [-4.013, 14.047, 0.0], [0.0, 2.007, 0.0], [0.0, 6.02, 0.0], [0.0, 10.033, 0.0], [-2.007, 2.007, 1.419], [-2.007, 6.02, 1.419], [-2.007, 10.033, 1.419], [-6.02, 6.02, 1.419], [-6.02, 10.033, 1.419], [2.007, 6.02, 1.419], [-2.007, 4.013, 2.838], [-2.007, 8.027, 2.838], [-2.007, 12.04, 2.838], [-6.02, 8.027, 2.838], [-6.02, 12.04, 2.838], [2.007, 8.027, 2.838], [-8.027, 8.027, 4.257], [0.0, 4.013, 4.257], [0.0, 8.027, 4.257], [-4.013, 4.013, 4.257], [-4.013, 8.027, 4.257], [-4.013, 12.04, 4.257], [0.022, 2.011, 5.675], [0.01, 6.02, 5.692], [-0.007, 10.04, 5.689], [-4.053, 6.011, 5.713], [-4.0, 10.028, 5.651], [-4.043, 14.047, 5.688], [-1.998, 5.916, 7.104], [-2.03, 10.076, 7.1], [-5.983, 9.959, 7.084], [-1.985, 2.096, 7.097], [2.002, 6.077, 7.173], [-2.084, 14.029, 7.153], [-2.119, 7.987, 8.414], [-5.896, 11.954, 8.507], [2.067, 8.222, 8.638], [-1.889, 12.033, 8.627], [-6.251, 8.024, 8.652], [-1.93, 3.971, 8.717], [-0.144, 8.056, 9.883], [-4.122, 7.624, 9.913], [0.23, 3.477, 10.047], [-3.915, 12.011, 10.066], [-3.97, 4.839, 10.208], [2.379, 6.193, 10.296], [-2.571, 9.6, 10.868], [-0.1, 0.656, 10.613], [-1.131, 5.833, 10.896], [1.296, 10.124, 10.95], [-5.555, 9.91, 11.034], [-2.635, 14.332, 11.049], [1.059, 4.904, 12.192], [-0.523, 8.584, 12.478], [-2.738, 4.358, 12.633], [-3.745, 7.039, 12.611], [-1.323, 11.383, 12.872], [-0.436, 2.754, 12.812], [2.136, 7.504, 13.08], [-4.369, 12.464, 12.869], [-6.819, 8.298, 13.24], [-4.037, 9.74, 13.453], [-2.098, 13.828, 13.807], [-0.833, 6.063, 13.87], [1.028, 10.132, 14.265], [-3.79, 4.934, 15.092], [-1.829, 8.873, 14.849], [1.69, 5.256, 14.913], [-0.582, 1.197, 15.11], [-4.068, 14.641, 15.745], [-6.065, 10.615, 15.01], [-2.987, 11.67, 15.465], [-4.691, 7.822, 15.502], [0.885, 7.648, 16.091], [-0.668, 3.842, 16.142], [-1.897, 6.51, 16.299], [-0.38, 10.646, 16.51], [-1.713, 13.762, 16.999], [-4.391, 9.973, 17.202], [-5.662, 12.503, 17.491], [-7.196, 9.067, 17.503], [-1.591, 8.656, 17.951], [-3.19, 4.741, 18.044], [-0.246, 5.879, 18.396], [1.804, 9.886, 18.057], [2.231, 7.212, 18.461], [0.082, 3.28, 18.949], [-4.44, 7.633, 18.568], [-2.368, 11.485, 18.357]]}, "structure_relaxed_in_r2scan": {"lattice_angstrom": [[4.013, 8.027, 0.0], [-8.027, 8.027, 0.0], [1.331, -5.085, 34.747]], "species": ["Mg", "Mg", "Au", "Au", "Mg", "Mg", "Mg", "Mg", "Mg", "Mg", "Au", "Au", "Au", "Au", "Mg", "Mg", "Mg", "Mg", "Mg", "Mg", "Ge", "Ge", "Ge", "Ge", "Ge", "Ge", "Ge", "Ge", "Ge", "Ge", "Ge", "Ge", "Ge", "Ge", "Ge", "Ge", "Ge", "Ge", "Ge", "Ge", "Ge", "Ge", "Ge", "Ge", "Ge", "Ge", "Ge", "Ge", "Ge", "Ge", "Ge", "Ge", "Ge", "Ge", "Ge", "Ge", "Ge", "Ge", "Ge", "Ge", "Ge", "Ge", "Ge", "Ge", "Ge", "Ge", "Ge", "Ge", "Ge", "Ge", "Ge", "Ge", "Ge", "Ge", "Ge", "Ge", "Ge", "Ge", "Ge", "Ge", "Ge", "Ge", "Ge", "Ge", "Ge", "Ge", "Ge", "Ge", "Ge", "Ge", "Ge", "Ge", "Ge", "Ge", "Ge", "Ge", "Ge", "Ge", "Ge", "Ge", "Ge", "Ge", "Ge", "Ge", "Ge", "Ge", "Ge", "Ge", "Ge", "Ge", "Ge", "Ge", "Mg", "Mg", "Mg", "Au", "Mg", "Mg", "Mg", "Mg", "Au", "Au", "Au", "Mg", "Mg", "Mg", "Mg", "Mg", "Mg", "Au", "Au", "Mg", "Mg", "Mg", "Mg", "Au", "Au", "Mg", "Mg", "Mg", "Mg", "Mg", "Mg", "Au", "Au", "Au", "Au", "Mg", "Mg", "Mg", "Mg", "Mg", "Mg", "Au", "Au", "Mg", "Mg"], "cartesian_positions_angstrom": [[-0.697, 3.404, -15.658], [1.244, 7.425, -15.004], [-3.575, 11.817, -14.703], [-5.601, 7.804, -14.79], [-4.953, 5.242, -14.444], [-3.173, 9.146, -13.955], [0.656, 10.384, -14.132], [-1.846, 5.919, -14.138], [-6.248, 10.428, -14.428], [-4.004, 14.415, -13.994], [-0.81, 1.15, -14.032], [0.773, 4.915, -13.839], [-0.603, 8.114, -12.947], [-3.508, 4.424, -12.334], [-2.295, 11.924, -12.103], [-6.8, 8.468, -12.211], [-3.945, 7.011, -11.814], [-0.569, 3.136, -12.094], [1.997, 8.087, -11.9], [-5.313, 12.066, -12.125], [-3.996, 9.764, -11.352], [0.072, 5.98, -11.472], [-0.047, 10.1, -11.302], [-3.94, 14.187, -11.263], [-2.04, 5.883, -10.173], [-6.206, 10.056, -10.101], [-5.82, 6.072, -10.01], [-1.936, 2.037, -9.982], [-2.031, 10.0, -9.845], [2.017, 6.053, -9.86], [-1.992, 7.886, -8.576], [-1.992, 12.096, -8.52], [-2.018, 4.027, -8.532], [-6.019, 8.08, -8.537], [-6.026, 11.988, -8.534], [2.014, 8.092, -8.469], [-3.999, 8.032, -7.128], [-0.018, 8.016, -7.097], [0.001, 12.044, -7.09], [-0.013, 4.008, -7.11], [-4.008, 12.05, -7.11], [-8.003, 8.035, -7.082], [0.002, 2.013, -5.67], [0.006, 6.012, -5.678], [-0.008, 10.031, -5.679], [-4.015, 6.032, -5.682], [-4.001, 10.035, -5.691], [-4.019, 14.05, -5.676], [-6.02, 6.02, -4.257], [-6.02, 10.033, -4.257], [2.007, 6.02, -4.257], [-2.007, 2.007, -4.257], [-2.007, 6.02, -4.257], [-2.007, 10.033, -4.257], [-6.02, 8.027, -2.838], [-6.02, 12.04, -2.838], [2.007, 8.027, -2.838], [-2.007, 4.013, -2.838], [-2.007, 8.027, -2.838], [-2.007, 12.04, -2.838], [-4.013, 4.013, -1.419], [-4.013, 8.027, -1.419], [-4.013, 12.04, -1.419], [-8.027, 8.027, -1.419], [0.0, 4.013, -1.419], [0.0, 8.027, -1.419], [-4.013, 6.02, 0.0], [-4.013, 10.033, 0.0], [-4.013, 14.047, 0.0], [0.0, 2.007, 0.0], [0.0, 6.02, 0.0], [0.0, 10.033, 0.0], [-2.007, 2.007, 1.419], [-2.007, 6.02, 1.419], [-2.007, 10.033, 1.419], [-6.02, 6.02, 1.419], [-6.02, 10.033, 1.419], [2.007, 6.02, 1.419], [-2.007, 4.013, 2.838], [-2.007, 8.027, 2.838], [-2.007, 12.04, 2.838], [-6.02, 8.027, 2.838], [-6.02, 12.04, 2.838], [2.007, 8.027, 2.838], [-8.027, 8.027, 4.257], [0.0, 4.013, 4.257], [0.0, 8.027, 4.257], [-4.013, 4.013, 4.257], [-4.013, 8.027, 4.257], [-4.013, 12.04, 4.257], [0.02, 2.011, 5.671], [0.006, 6.023, 5.681], [-0.008, 10.04, 5.691], [-4.058, 6.011, 5.713], [-3.992, 10.031, 5.646], [-4.037, 14.044, 5.686], [-1.995, 5.926, 7.084], [-2.03, 10.08, 7.103], [-5.983, 9.962, 7.059], [-1.984, 2.092, 7.089], [1.995, 6.079, 7.149], [-2.084, 14.035, 7.155], [-2.124, 7.98, 8.408], [-5.916, 11.949, 8.477], [2.046, 8.21, 8.618], [-1.883, 12.036, 8.627], [-6.247, 8.048, 8.63], [-1.908, 3.981, 8.7], [-0.136, 8.053, 9.869], [-4.135, 7.631, 9.907], [0.225, 3.482, 10.035], [-3.928, 11.986, 10.021], [-3.959, 4.826, 10.21], [2.392, 6.17, 10.272], [-2.566, 9.608, 10.868], [-0.092, 0.617, 10.6], [-1.127, 5.833, 10.891], [1.331, 10.109, 10.942], [-5.572, 9.915, 11.023], [-2.614, 14.31, 11.023], [1.061, 4.924, 12.2], [-0.507, 8.578, 12.48], [-2.717, 4.353, 12.631], [-3.757, 7.024, 12.607], [-1.296, 11.373, 12.895], [-0.426, 2.748, 12.79], [2.111, 7.52, 13.069], [-4.357, 12.459, 12.85], [-6.83, 8.276, 13.221], [-4.023, 9.723, 13.436], [-2.086, 13.827, 13.794], [-0.846, 6.068, 13.887], [1.045, 10.124, 14.277], [-3.774, 4.936, 15.089], [-1.822, 8.868, 14.843], [1.742, 5.254, 14.903], [-0.554, 1.21, 15.1], [-4.026, 14.65, 15.744], [-6.048, 10.611, 14.984], [-2.991, 11.696, 15.46], [-4.693, 7.805, 15.511], [0.891, 7.626, 16.09], [-0.656, 3.848, 16.153], [-1.911, 6.516, 16.301], [-0.423, 10.664, 16.456], [-1.696, 13.763, 17.038], [-4.377, 9.972, 17.184], [-5.621, 12.507, 17.478], [-7.178, 9.092, 17.494], [-1.594, 8.674, 17.934], [-3.19, 4.739, 18.046], [-0.254, 5.892, 18.4], [1.763, 9.892, 18.025], [2.232, 7.222, 18.462], [0.051, 3.294, 18.926], [-4.437, 7.644, 18.576], [-2.403, 11.491, 18.35]]}}, {"contact_face": "(100)", "contact_strains_percent": [6.9, 0.6], "area_angstrom2": 80.5, "formula": "Au24Ge80Mg46", "electron_barrier_eV": 0.48, "hole_barrier_eV": 0.17, "interface_energy_J_per_m2": 0.67, "k_mesh": [4, 4, 1], "largest_force_eV_per_angstrom": 0.069, "relaxation_settled": true, "thickest_mixed_layer_angstrom": 0.0, "contact_atoms": 70, "contact_atoms_over_3.6_angstrom_from_the_semiconductors": 48, "structure_from_the_learned_potential": {"lattice_angstrom": [[4.013, 8.027, 0.0], [-8.027, 4.013, 0.0], [-2.59, -0.146, 39.671]], "species": ["Au", "Mg", "Mg", "Au", "Mg", "Mg", "Mg", "Mg", "Au", "Mg", "Mg", "Au", "Au", "Au", "Mg", "Mg", "Ge", "Mg", "Ge", "Ge", "Ge", "Ge", "Ge", "Ge", "Ge", "Ge", "Ge", "Ge", "Ge", "Ge", "Ge", "Ge", "Ge", "Ge", "Ge", "Ge", "Ge", "Ge", "Ge", "Ge", "Ge", "Ge", "Ge", "Ge", "Ge", "Ge", "Ge", "Ge", "Ge", "Ge", "Ge", "Ge", "Ge", "Ge", "Ge", "Ge", "Ge", "Ge", "Ge", "Ge", "Ge", "Ge", "Ge", "Ge", "Ge", "Ge", "Ge", "Ge", "Ge", "Ge", "Ge", "Ge", "Ge", "Ge", "Ge", "Ge", "Ge", "Ge", "Ge", "Ge", "Ge", "Ge", "Ge", "Ge", "Ge", "Ge", "Ge", "Ge", "Ge", "Ge", "Ge", "Ge", "Ge", "Ge", "Ge", "Ge", "Mg", "Ge", "Mg", "Mg", "Au", "Au", "Au", "Mg", "Mg", "Au", "Mg", "Mg", "Mg", "Mg", "Au", "Mg", "Mg", "Au", "Au", "Au", "Mg", "Mg", "Mg", "Mg", "Mg", "Mg", "Mg", "Mg", "Au", "Au", "Au", "Au", "Mg", "Mg", "Mg", "Mg", "Mg", "Mg", "Mg", "Mg", "Au", "Au", "Au", "Au", "Mg", "Mg", "Mg", "Mg", "Mg", "Mg", "Mg", "Mg", "Au", "Au"], "cartesian_positions_angstrom": [[-1.178, 5.662, -16.242], [-3.948, 10.238, -16.12], [0.116, 8.156, -15.916], [-5.138, 7.646, -15.814], [-6.406, 4.737, -15.032], [-2.61, 2.892, -15.012], [-2.774, 6.721, -14.292], [0.677, 5.225, -14.213], [-0.172, 2.396, -13.881], [-1.629, 9.975, -14.052], [2.498, 7.904, -13.722], [-4.324, 9.322, -13.589], [-4.206, 4.265, -13.31], [-0.257, 7.802, -13.178], [-5.658, 6.933, -13.078], [-1.661, 3.901, -12.204], [-3.996, 2.013, -11.726], [-2.57, 8.207, -11.71], [0.044, 1.335, -11.504], [0.035, 5.911, -11.487], [-4.051, 10.685, -11.42], [-3.875, 5.899, -11.361], [-2.001, 1.933, -10.086], [-1.912, 10.205, -10.029], [-5.985, 5.965, -10.03], [2.006, 6.059, -10.018], [-1.879, 5.989, -9.88], [-6.009, 8.025, -8.623], [-2.01, 8.113, -8.562], [1.94, 8.024, -8.54], [-1.973, 3.927, -8.535], [-5.984, 4.065, -8.472], [-4.029, 8.035, -7.146], [0.04, 3.994, -7.128], [3.983, 8.034, -7.123], [-0.031, 8.051, -7.093], [-3.97, 4.008, -7.08], [-0.001, 10.038, -5.66], [-4.004, 6.037, -5.688], [-4.02, 10.034, -5.696], [0.006, 2.004, -5.682], [-0.004, 6.013, -5.696], [2.007, 6.02, -4.257], [-2.007, 2.007, -4.257], [-2.007, 6.02, -4.257], [-2.007, 10.033, -4.257], [-6.02, 6.02, -4.257], [2.007, 8.027, -2.838], [-2.007, 4.013, -2.838], [-2.007, 8.027, -2.838], [-6.02, 4.013, -2.838], [-6.02, 8.027, -2.838], [-4.013, 8.027, -1.419], [0.0, 0.0, -1.419], [0.0, 4.013, -1.419], [0.0, 8.027, -1.419], [-4.013, 4.013, -1.419], [-4.013, 10.033, 0.0], [0.0, 2.007, 0.0], [0.0, 6.02, 0.0], [0.0, 10.033, 0.0], [-4.013, 6.02, 0.0], [-2.007, 6.02, 1.419], [-2.007, 10.033, 1.419], [-6.02, 6.02, 1.419], [2.007, 6.02, 1.419], [-2.007, 2.007, 1.419], [-2.007, 8.027, 2.838], [-6.02, 4.013, 2.838], [-6.02, 8.027, 2.838], [2.007, 8.027, 2.838], [-2.007, 4.013, 2.838], [0.0, 4.013, 4.257], [0.0, 8.027, 4.257], [-4.013, 4.013, 4.257], [-4.013, 8.027, 4.257], [0.0, 0.0, 4.257], [0.033, 6.016, 5.693], [0.02, 10.032, 5.708], [-4.056, 6.027, 5.667], [-3.98, 10.018, 5.673], [-0.04, 2.018, 5.697], [-2.037, 5.972, 7.048], [-6.057, 6.106, 7.112], [2.072, 6.025, 7.111], [-1.995, 9.952, 7.131], [-2.016, 2.008, 7.19], [-6.148, 4.043, 8.454], [2.006, 7.986, 8.587], [-2.037, 4.065, 8.6], [-2.099, 7.862, 8.602], [2.001, 4.091, 8.66], [-4.148, 4.139, 9.932], [0.037, 7.374, 9.992], [-0.043, 0.117, 10.06], [-0.043, 4.685, 10.078], [-1.421, 9.855, 10.282], [-4.029, 8.03, 10.297], [-6.36, 6.133, 10.774], [-2.339, 3.098, 11.618], [-3.734, 10.262, 11.744], [-3.8, 5.78, 11.864], [0.341, 8.74, 12.153], [1.538, 6.146, 12.292], [-2.355, 8.085, 12.613], [0.195, 3.632, 12.457], [-0.665, 0.791, 12.789], [-5.217, 3.324, 12.853], [-5.382, 7.156, 13.571], [-1.616, 5.29, 13.597], [-2.85, 2.403, 14.37], [-4.096, 9.912, 14.482], [-0.036, 7.828, 14.681], [-6.82, 4.375, 14.807], [1.194, 5.382, 14.911], [-2.795, 7.44, 15.173], [-0.093, 2.867, 15.109], [-4.101, 4.903, 15.244], [2.608, 8.184, 15.904], [-1.419, 10.157, 15.866], [-1.092, 5.74, 16.568], [-5.169, 7.812, 16.537], [-2.506, 3.03, 17.119], [-6.474, 5.06, 17.419], [0.285, 8.554, 17.501], [-3.73, 10.57, 17.52], [0.248, 3.512, 17.772], [-3.732, 5.514, 17.904], [1.552, 6.089, 18.037], [-2.478, 8.072, 18.046], [-1.117, 0.92, 18.806], [-5.059, 2.76, 18.798], [-1.443, 4.963, 19.428], [-5.525, 7.137, 19.435], [-0.096, 7.819, 20.198], [-4.093, 9.85, 20.192], [-2.807, 2.371, 20.47], [-6.853, 4.384, 20.335], [1.174, 5.358, 20.734], [-2.835, 7.356, 20.72], [-0.053, 2.853, 21.112], [-4.115, 4.837, 20.82], [2.543, 8.164, 21.664], [-1.403, 10.103, 21.697], [-1.156, 5.716, 22.331], [-5.154, 7.76, 22.365], [-2.461, 3.015, 23.133], [-6.496, 4.996, 23.002], [0.27, 8.533, 23.335], [-3.772, 10.484, 23.062]]}, "structure_relaxed_in_r2scan": {"lattice_angstrom": [[4.013, 8.027, 0.0], [-8.027, 4.013, 0.0], [-2.61, -0.178, 39.667]], "species": ["Au", "Mg", "Mg", "Au", "Mg", "Mg", "Mg", "Mg", "Au", "Mg", "Mg", "Au", "Au", "Au", "Mg", "Mg", "Ge", "Mg", "Ge", "Ge", "Ge", "Ge", "Ge", "Ge", "Ge", "Ge", "Ge", "Ge", "Ge", "Ge", "Ge", "Ge", "Ge", "Ge", "Ge", "Ge", "Ge", "Ge", "Ge", "Ge", "Ge", "Ge", "Ge", "Ge", "Ge", "Ge", "Ge", "Ge", "Ge", "Ge", "Ge", "Ge", "Ge", "Ge", "Ge", "Ge", "Ge", "Ge", "Ge", "Ge", "Ge", "Ge", "Ge", "Ge", "Ge", "Ge", "Ge", "Ge", "Ge", "Ge", "Ge", "Ge", "Ge", "Ge", "Ge", "Ge", "Ge", "Ge", "Ge", "Ge", "Ge", "Ge", "Ge", "Ge", "Ge", "Ge", "Ge", "Ge", "Ge", "Ge", "Ge", "Ge", "Ge", "Ge", "Ge", "Ge", "Mg", "Ge", "Mg", "Mg", "Au", "Au", "Au", "Mg", "Mg", "Au", "Mg", "Mg", "Mg", "Mg", "Au", "Mg", "Mg", "Au", "Au", "Au", "Mg", "Mg", "Mg", "Mg", "Mg", "Mg", "Mg", "Mg", "Au", "Au", "Au", "Au", "Mg", "Mg", "Mg", "Mg", "Mg", "Mg", "Mg", "Mg", "Au", "Au", "Au", "Au", "Mg", "Mg", "Mg", "Mg", "Mg", "Mg", "Mg", "Mg", "Au", "Au"], "cartesian_positions_angstrom": [[-1.164, 5.681, -16.254], [-3.949, 10.272, -16.115], [0.151, 8.173, -15.914], [-5.101, 7.666, -15.817], [-6.352, 4.746, -15.025], [-2.547, 3.045, -15.039], [-2.749, 6.727, -14.301], [0.676, 5.263, -14.206], [-0.159, 2.385, -13.86], [-1.612, 9.97, -14.064], [2.478, 7.924, -13.735], [-4.347, 9.355, -13.572], [-4.222, 4.226, -13.246], [-0.267, 7.795, -13.187], [-5.624, 6.946, -13.098], [-1.664, 3.873, -12.165], [-4.006, 1.983, -11.696], [-2.591, 8.2, -11.728], [0.048, 1.313, -11.472], [0.018, 5.915, -11.476], [-4.047, 10.702, -11.386], [-3.903, 5.888, -11.328], [-2.011, 1.909, -10.062], [-1.919, 10.188, -10.0], [-6.001, 5.946, -9.985], [1.996, 6.053, -10.001], [-1.894, 5.982, -9.862], [-6.017, 8.021, -8.604], [-2.018, 8.092, -8.535], [1.938, 8.007, -8.515], [-1.988, 3.92, -8.523], [-5.99, 4.044, -8.444], [-4.036, 8.024, -7.133], [0.029, 3.991, -7.124], [3.98, 8.023, -7.112], [-0.031, 8.046, -7.079], [-3.975, 3.998, -7.068], [-0.002, 10.032, -5.654], [-4.003, 6.029, -5.683], [-4.023, 10.026, -5.688], [0.007, 1.999, -5.681], [-0.007, 6.008, -5.692], [2.007, 6.02, -4.257], [-2.007, 2.007, -4.257], [-2.007, 6.02, -4.257], [-2.007, 10.033, -4.257], [-6.02, 6.02, -4.257], [2.007, 8.027, -2.838], [-2.007, 4.013, -2.838], [-2.007, 8.027, -2.838], [-6.02, 4.013, -2.838], [-6.02, 8.027, -2.838], [-4.013, 8.027, -1.419], [0.0, 0.0, -1.419], [0.0, 4.013, -1.419], [0.0, 8.027, -1.419], [-4.013, 4.013, -1.419], [-4.013, 10.033, 0.0], [0.0, 2.007, 0.0], [0.0, 6.02, 0.0], [0.0, 10.033, 0.0], [-4.013, 6.02, 0.0], [-2.007, 6.02, 1.419], [-2.007, 10.033, 1.419], [-6.02, 6.02, 1.419], [2.007, 6.02, 1.419], [-2.007, 2.007, 1.419], [-2.007, 8.027, 2.838], [-6.02, 4.013, 2.838], [-6.02, 8.027, 2.838], [2.007, 8.027, 2.838], [-2.007, 4.013, 2.838], [0.0, 4.013, 4.257], [0.0, 8.027, 4.257], [-4.013, 4.013, 4.257], [-4.013, 8.027, 4.257], [0.0, 0.0, 4.257], [0.035, 6.019, 5.686], [0.026, 10.035, 5.7], [-4.048, 6.031, 5.657], [-3.981, 10.018, 5.666], [-0.027, 2.018, 5.694], [-2.03, 5.988, 7.025], [-6.041, 6.107, 7.101], [2.074, 6.041, 7.094], [-1.987, 9.97, 7.112], [-2.009, 2.009, 7.175], [-6.129, 4.049, 8.443], [2.021, 7.995, 8.578], [-2.018, 4.083, 8.561], [-2.089, 7.874, 8.577], [2.016, 4.108, 8.638], [-4.116, 4.15, 9.906], [0.04, 7.357, 9.963], [-0.016, 0.111, 10.055], [-0.04, 4.708, 10.05], [-1.401, 9.86, 10.299], [-4.013, 8.056, 10.274], [-6.342, 6.156, 10.742], [-2.365, 3.094, 11.652], [-3.719, 10.267, 11.758], [-3.774, 5.812, 11.818], [0.366, 8.716, 12.139], [1.564, 6.128, 12.305], [-2.367, 8.093, 12.632], [0.192, 3.641, 12.438], [-0.651, 0.763, 12.786], [-5.24, 3.313, 12.867], [-5.437, 7.014, 13.606], [-1.644, 5.29, 13.598], [-2.876, 2.387, 14.377], [-4.117, 9.903, 14.487], [-0.02, 7.806, 14.68], [-6.82, 4.366, 14.821], [1.186, 5.351, 14.909], [-2.792, 7.427, 15.194], [-0.116, 2.861, 15.109], [-4.098, 4.861, 15.279], [2.605, 8.174, 15.907], [-1.437, 10.117, 15.883], [-1.084, 5.752, 16.587], [-5.159, 7.823, 16.551], [-2.512, 2.997, 17.131], [-6.496, 5.042, 17.414], [0.265, 8.533, 17.504], [-3.757, 10.503, 17.443], [0.232, 3.493, 17.776], [-3.754, 5.484, 17.915], [1.535, 6.068, 18.018], [-2.491, 8.033, 18.096], [-1.117, 0.91, 18.813], [-5.056, 2.775, 18.792], [-1.445, 4.961, 19.423], [-5.527, 7.108, 19.443], [-0.079, 7.826, 20.222], [-4.081, 9.876, 20.144], [-2.792, 2.376, 20.464], [-6.833, 4.398, 20.317], [1.189, 5.362, 20.732], [-2.814, 7.405, 20.796], [-0.048, 2.872, 21.099], [-4.092, 4.84, 20.821], [2.538, 8.141, 21.65], [-1.414, 10.082, 21.686], [-1.156, 5.712, 22.331], [-5.137, 7.785, 22.352], [-2.442, 2.998, 23.135], [-6.5, 5.017, 22.955], [0.266, 8.539, 23.332], [-3.782, 10.475, 23.044]]}}, {"contact_face": "(010)", "contact_strains_percent": [1.4, -6.6], "area_angstrom2": 96.6, "formula": "Au24Ge90Mg50", "electron_barrier_eV": 0.51, "hole_barrier_eV": 0.15, "interface_energy_J_per_m2": 0.78, "k_mesh": [6, 2, 1], "largest_force_eV_per_angstrom": 0.036, "relaxation_settled": true, "thickest_mixed_layer_angstrom": 0.0, "contact_atoms": 74, "contact_atoms_over_3.6_angstrom_from_the_semiconductors": 48, "structure_from_the_learned_potential": {"lattice_angstrom": [[4.013, 4.013, 0.0], [-12.04, 12.04, 0.0], [-6.032, 4.011, 35.675]], "species": ["Mg", "Mg", "Mg", "Mg", "Mg", "Mg", "Mg", "Mg", "Au", "Au", "Au", "Au", "Au", "Au", "Mg", "Au", "Mg", "Mg", "Mg", "Mg", "Mg", "Au", "Mg", "Mg", "Ge", "Ge", "Mg", "Ge", "Ge", "Ge", "Ge", "Ge", "Ge", "Ge", "Ge", "Ge", "Ge", "Ge", "Ge", "Ge", "Ge", "Ge", "Ge", "Ge", "Ge", "Ge", "Ge", "Ge", "Ge", "Ge", "Ge", "Ge", "Ge", "Ge", "Ge", "Ge", "Ge", "Ge", "Ge", "Ge", "Ge", "Ge", "Ge", "Ge", "Ge", "Ge", "Ge", "Ge", "Ge", "Ge", "Ge", "Ge", "Ge", "Ge", "Ge", "Ge", "Ge", "Ge", "Ge", "Ge", "Ge", "Ge", "Ge", "Ge", "Ge", "Ge", "Ge", "Ge", "Ge", "Ge", "Ge", "Ge", "Ge", "Ge", "Ge", "Ge", "Ge", "Ge", "Ge", "Ge", "Ge", "Ge", "Ge", "Ge", "Ge", "Ge", "Ge", "Ge", "Ge", "Ge", "Ge", "Ge", "Ge", "Mg", "Ge", "Ge", "Mg", "Mg", "Au", "Mg", "Mg", "Mg", "Mg", "Mg", "Au", "Mg", "Au", "Au", "Au", "Au", "Au", "Au", "Mg", "Mg", "Mg", "Mg", "Mg", "Mg", "Mg", "Mg", "Au", "Au", "Mg", "Mg", "Au", "Au", "Mg", "Mg", "Mg", "Mg", "Mg", "Mg", "Au", "Au", "Mg", "Mg", "Mg", "Mg", "Au", "Au", "Mg", "Mg", "Mg", "Mg"], "cartesian_positions_angstrom": [[-1.951, 5.498, -14.507], [-3.663, 8.042, -14.524], [-0.606, 8.171, -14.469], [-2.027, 2.352, -14.439], [-8.006, 11.457, -14.461], [-8.108, 8.407, -14.478], [-6.634, 14.116, -14.382], [-9.598, 14.104, -14.37], [-5.97, 6.71, -14.409], [-5.485, 10.122, -14.422], [0.132, 0.656, -14.256], [0.554, 4.076, -14.233], [-2.683, 3.989, -12.414], [-2.128, 7.467, -12.35], [-3.582, 9.889, -12.3], [-8.68, 9.894, -12.269], [2.515, 4.023, -12.108], [-10.236, 12.107, -12.083], [-4.505, 6.11, -12.048], [-6.322, 8.619, -12.116], [-0.18, 5.589, -11.991], [-7.997, 13.765, -11.929], [-6.27, 11.613, -12.008], [-0.096, 2.542, -11.956], [1.913, 6.018, -10.173], [-10.008, 14.076, -10.155], [-0.232, 7.869, -10.146], [-6.027, 13.993, -10.107], [-2.405, 6.05, -10.042], [-5.181, 9.992, -9.943], [-2.447, 10.071, -9.848], [-10.015, 12.047, -8.672], [2.049, 4.03, -8.649], [-1.921, 4.004, -8.612], [-5.922, 12.017, -8.617], [-5.984, 8.084, -8.511], [-2.194, 8.011, -8.394], [-7.994, 12.025, -7.209], [-12.008, 12.046, -7.176], [0.07, 3.984, -7.142], [0.01, 7.995, -7.126], [-8.007, 8.14, -7.099], [-4.11, 8.002, -6.94], [-8.029, 10.101, -5.668], [-8.014, 14.041, -5.738], [-4.018, 5.956, -5.642], [-4.015, 10.103, -5.674], [0.006, 1.985, -5.7], [0.004, 5.99, -5.698], [-2.007, 10.033, -4.257], [-6.02, 10.033, -4.257], [2.007, 6.02, -4.257], [-2.007, 6.02, -4.257], [-6.02, 14.047, -4.257], [2.007, 2.007, -4.257], [-6.02, 8.027, -2.838], [-6.02, 12.04, -2.838], [-2.007, 4.013, -2.838], [-2.007, 8.027, -2.838], [-10.033, 12.04, -2.838], [2.007, 4.013, -2.838], [0.0, 8.027, -1.419], [-4.013, 8.027, -1.419], [4.013, 4.013, -1.419], [0.0, 4.013, -1.419], [-4.013, 12.04, -1.419], [-8.027, 12.04, -1.419], [-4.013, 6.02, 0.0], [-4.013, 10.033, 0.0], [0.0, 2.007, 0.0], [0.0, 6.02, 0.0], [-8.027, 10.033, 0.0], [-8.027, 14.047, 0.0], [2.007, 6.02, 1.419], [-2.007, 6.02, 1.419], [-6.02, 14.047, 1.419], [2.007, 2.007, 1.419], [-2.007, 10.033, 1.419], [-6.02, 10.033, 1.419], [-2.007, 4.013, 2.838], [-2.007, 8.027, 2.838], [-10.033, 12.04, 2.838], [2.007, 4.013, 2.838], [-6.02, 8.027, 2.838], [-6.02, 12.04, 2.838], [4.013, 4.013, 4.257], [0.0, 4.013, 4.257], [-4.013, 12.04, 4.257], [-8.027, 12.04, 4.257], [0.0, 8.027, 4.257], [-4.013, 8.027, 4.257], [0.004, 1.996, 5.738], [0.018, 6.016, 5.699], [-8.095, 10.035, 5.673], [-8.097, 14.049, 5.666], [-3.985, 6.018, 5.698], [-3.947, 10.038, 5.643], [-5.995, 10.13, 6.938], [-6.135, 14.028, 7.092], [-1.975, 10.029, 7.128], [-1.981, 5.957, 7.141], [1.996, 5.996, 7.17], [-10.02, 14.02, 7.208], [-5.999, 8.217, 8.399], [-6.075, 12.006, 8.504], [-10.014, 11.945, 8.607], [-1.999, 7.949, 8.613], [-2.03, 3.978, 8.645], [1.992, 4.006, 8.667], [-8.068, 8.469, 9.844], [-7.988, 11.196, 9.926], [-4.044, 8.433, 10.045], [-11.994, 12.063, 10.093], [-5.858, 6.257, 10.159], [-0.04, 4.005, 10.15], [-4.015, 4.114, 10.172], [-0.542, 6.126, 11.965], [-9.613, 12.281, 11.97], [0.285, 1.988, 11.91], [-3.583, 6.2, 12.013], [-6.605, 12.348, 12.078], [-4.095, 10.531, 12.057], [1.933, 4.238, 12.065], [-2.024, 3.515, 12.106], [-7.904, 14.693, 12.236], [-7.863, 9.601, 12.295], [-5.446, 8.152, 12.361], [-1.981, 8.704, 12.436], [-2.071, 5.475, 14.26], [1.34, 5.899, 14.244], [-8.108, 11.512, 14.376], [-4.689, 11.997, 14.406], [-0.071, 3.588, 14.356], [-0.086, 0.614, 14.356], [-6.398, 14.132, 14.436], [-9.473, 14.03, 14.409], [-0.348, 8.053, 14.468], [-6.153, 6.632, 14.486], [-6.019, 9.687, 14.531], [-3.476, 7.971, 14.548], [-7.957, 14.718, 16.684], [-1.912, 8.678, 16.746], [-9.644, 12.106, 16.693], [-3.604, 6.041, 16.742], [0.585, 2.116, 16.636], [-5.397, 8.119, 16.754], [-0.63, 6.061, 16.669], [-6.624, 12.112, 16.683], [1.979, 4.433, 16.624], [-4.003, 10.462, 16.762], [-2.01, 3.422, 16.622], [-8.016, 9.474, 16.718], [-2.118, 5.417, 19.007], [-8.13, 11.432, 18.94], [-0.416, 8.017, 19.016], [-6.463, 14.064, 18.938], [-9.492, 14.052, 18.955], [-3.418, 8.01, 19.046], [1.336, 5.924, 18.913], [-4.676, 11.962, 18.984], [-0.079, 3.615, 18.915], [-6.045, 9.623, 18.989], [-0.093, 0.618, 18.931], [-6.049, 6.625, 19.062]]}, "structure_relaxed_in_r2scan": {"lattice_angstrom": [[4.013, 4.013, 0.0], [-12.04, 12.04, 0.0], [-6.031, 4.051, 35.714]], "species": ["Mg", "Mg", "Mg", "Mg", "Mg", "Mg", "Mg", "Mg", "Au", "Au", "Au", "Au", "Au", "Au", "Mg", "Au", "Mg", "Mg", "Mg", "Mg", "Mg", "Au", "Mg", "Mg", "Ge", "Ge", "Mg", "Ge", "Ge", "Ge", "Ge", "Ge", "Ge", "Ge", "Ge", "Ge", "Ge", "Ge", "Ge", "Ge", "Ge", "Ge", "Ge", "Ge", "Ge", "Ge", "Ge", "Ge", "Ge", "Ge", "Ge", "Ge", "Ge", "Ge", "Ge", "Ge", "Ge", "Ge", "Ge", "Ge", "Ge", "Ge", "Ge", "Ge", "Ge", "Ge", "Ge", "Ge", "Ge", "Ge", "Ge", "Ge", "Ge", "Ge", "Ge", "Ge", "Ge", "Ge", "Ge", "Ge", "Ge", "Ge", "Ge", "Ge", "Ge", "Ge", "Ge", "Ge", "Ge", "Ge", "Ge", "Ge", "Ge", "Ge", "Ge", "Ge", "Ge", "Ge", "Ge", "Ge", "Ge", "Ge", "Ge", "Ge", "Ge", "Ge", "Ge", "Ge", "Ge", "Ge", "Ge", "Ge", "Ge", "Mg", "Ge", "Ge", "Mg", "Mg", "Au", "Mg", "Mg", "Mg", "Mg", "Mg", "Au", "Mg", "Au", "Au", "Au", "Au", "Au", "Au", "Mg", "Mg", "Mg", "Mg", "Mg", "Mg", "Mg", "Mg", "Au", "Au", "Mg", "Mg", "Au", "Au", "Mg", "Mg", "Mg", "Mg", "Mg", "Mg", "Au", "Au", "Mg", "Mg", "Mg", "Mg", "Au", "Au", "Mg", "Mg", "Mg", "Mg"], "cartesian_positions_angstrom": [[-1.93, 5.476, -14.5], [-3.654, 8.024, -14.526], [-0.605, 8.179, -14.458], [-2.026, 2.356, -14.444], [-7.987, 11.438, -14.441], [-8.127, 8.395, -14.453], [-6.642, 14.121, -14.364], [-9.588, 14.089, -14.362], [-5.97, 6.69, -14.451], [-5.498, 10.108, -14.457], [0.125, 0.647, -14.281], [0.551, 4.078, -14.241], [-2.692, 3.957, -12.399], [-2.134, 7.444, -12.377], [-3.581, 9.883, -12.302], [-8.715, 9.893, -12.254], [2.513, 4.022, -12.09], [-10.238, 12.121, -12.077], [-4.52, 6.129, -12.04], [-6.357, 8.634, -12.056], [-0.193, 5.574, -11.967], [-8.005, 13.783, -11.909], [-6.31, 11.604, -11.952], [-0.103, 2.547, -11.95], [1.929, 6.03, -10.137], [-10.034, 14.08, -10.131], [-0.252, 7.872, -10.141], [-6.053, 13.995, -10.072], [-2.43, 6.051, -10.025], [-5.164, 9.992, -9.895], [-2.491, 10.063, -9.82], [-10.006, 12.047, -8.646], [2.04, 4.027, -8.612], [-1.914, 4.017, -8.588], [-5.926, 12.018, -8.588], [-5.982, 8.074, -8.495], [-2.202, 7.989, -8.374], [-7.993, 12.021, -7.187], [-12.005, 12.041, -7.163], [0.064, 3.988, -7.114], [0.014, 8.003, -7.119], [-8.005, 8.136, -7.087], [-4.114, 8.006, -6.928], [-8.029, 10.093, -5.657], [-8.013, 14.038, -5.731], [-4.017, 5.961, -5.638], [-4.014, 10.103, -5.669], [0.005, 1.98, -5.693], [0.004, 5.999, -5.69], [-2.007, 10.033, -4.257], [-6.02, 10.033, -4.257], [2.007, 6.02, -4.257], [-2.007, 6.02, -4.257], [-6.02, 14.047, -4.257], [2.007, 2.007, -4.257], [-6.02, 8.027, -2.838], [-6.02, 12.04, -2.838], [-2.007, 4.013, -2.838], [-2.007, 8.027, -2.838], [-10.033, 12.04, -2.838], [2.007, 4.013, -2.838], [0.0, 8.027, -1.419], [-4.013, 8.027, -1.419], [4.013, 4.013, -1.419], [0.0, 4.013, -1.419], [-4.013, 12.04, -1.419], [-8.027, 12.04, -1.419], [-4.013, 6.02, 0.0], [-4.013, 10.033, 0.0], [0.0, 2.007, 0.0], [0.0, 6.02, 0.0], [-8.027, 10.033, 0.0], [-8.027, 14.047, 0.0], [2.007, 6.02, 1.419], [-2.007, 6.02, 1.419], [-6.02, 14.047, 1.419], [2.007, 2.007, 1.419], [-2.007, 10.033, 1.419], [-6.02, 10.033, 1.419], [-2.007, 4.013, 2.838], [-2.007, 8.027, 2.838], [-10.033, 12.04, 2.838], [2.007, 4.013, 2.838], [-6.02, 8.027, 2.838], [-6.02, 12.04, 2.838], [4.013, 4.013, 4.257], [0.0, 4.013, 4.257], [-4.013, 12.04, 4.257], [-8.027, 12.04, 4.257], [0.0, 8.027, 4.257], [-4.013, 8.027, 4.257], [0.007, 1.994, 5.725], [0.026, 6.017, 5.691], [-8.092, 10.033, 5.67], [-8.087, 14.049, 5.654], [-3.988, 6.018, 5.686], [-3.948, 10.038, 5.636], [-5.992, 10.13, 6.927], [-6.129, 14.024, 7.082], [-1.972, 10.024, 7.115], [-1.98, 5.962, 7.111], [2.007, 5.993, 7.156], [-10.017, 14.02, 7.178], [-5.968, 8.218, 8.374], [-6.063, 11.998, 8.489], [-10.015, 11.953, 8.574], [-2.0, 7.942, 8.577], [-2.022, 3.987, 8.606], [1.989, 3.996, 8.635], [-8.046, 8.498, 9.806], [-7.99, 11.175, 9.878], [-4.026, 8.41, 10.034], [-11.999, 12.061, 10.057], [-5.867, 6.258, 10.145], [-0.04, 4.039, 10.128], [-4.016, 4.084, 10.138], [-0.56, 6.128, 11.969], [-9.605, 12.318, 11.91], [0.261, 1.986, 11.894], [-3.588, 6.204, 11.986], [-6.626, 12.373, 12.028], [-4.123, 10.536, 12.033], [1.915, 4.228, 12.062], [-2.026, 3.502, 12.089], [-7.902, 14.727, 12.22], [-7.87, 9.597, 12.283], [-5.455, 8.156, 12.378], [-1.962, 8.69, 12.418], [-2.088, 5.46, 14.27], [1.322, 5.883, 14.27], [-8.109, 11.526, 14.406], [-4.686, 11.992, 14.439], [-0.07, 3.567, 14.339], [-0.094, 0.616, 14.337], [-6.402, 14.143, 14.416], [-9.456, 14.013, 14.381], [-0.371, 8.047, 14.474], [-6.182, 6.628, 14.465], [-6.019, 9.676, 14.525], [-3.48, 7.941, 14.532], [-7.95, 14.71, 16.703], [-1.915, 8.658, 16.749], [-9.631, 12.121, 16.685], [-3.607, 6.038, 16.776], [0.572, 2.123, 16.647], [-5.424, 8.12, 16.758], [-0.637, 6.08, 16.697], [-6.604, 12.129, 16.672], [1.978, 4.446, 16.621], [-4.004, 10.471, 16.789], [-2.014, 3.441, 16.606], [-8.009, 9.483, 16.728], [-2.125, 5.443, 19.045], [-8.126, 11.477, 18.949], [-0.434, 8.037, 19.047], [-6.459, 14.079, 18.954], [-9.51, 14.064, 18.981], [-3.416, 8.014, 19.068], [1.354, 5.94, 18.941], [-4.679, 11.962, 19.011], [-0.095, 3.623, 18.933], [-6.048, 9.616, 19.01], [-0.11, 0.626, 18.969], [-6.057, 6.63, 19.096]]}}], "notes_on_the_results": {"notes": ["at hole barriers under 0.02 eV the Fermi level is inside r²SCAN's own valence band, whose holes may hold the barrier up", "the search could add or remove atoms at the chemical potentials given, as if from a reservoir, and the interface energy includes what that gained; had the two crystals been their only source, with pure elements left over, the same cells would give 0.73 J/m², or less if those elements reacted in turn"]}, "run_times": ["structure search with the learned potential PET-MAD, 5 runs (150 to 200 atoms): 459 to 993 s each on 16 vCPUs (AMD EPYC, Intel Xeon).", "r²SCAN relaxation in our DFT code, 4 runs (150 to 168 atoms): 159 to 382 s each on 16 vCPUs (AMD EPYC, Intel Xeon).", "r²SCAN single point in our DFT code (168 atoms): 1,785 s on 16 vCPUs (Intel Xeon).", "r²SCAN single point in our DFT code, 3 runs (150 to 164 atoms): 175 to 241 s each on 60 vCPUs (AMD EPYC, Intel Xeon)."]}